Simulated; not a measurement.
{"formula": "FeP5O15", "space_group": "P2_1/m", "property": "relaxed structure and formation energy", "method": {"name": "r²SCAN+U+rVV10 (U = 2.5 eV on Fe)", "program": "dft", "known_error": "On oxides and halides with a U in our tests, it missed measured formation enthalpies by 0.03 eV per atom and volumes by 2% on average. Its competing phases and elements may have used any of our builds. Put on one zero, their energies agreed within 0.13 meV per atom in nine of ten, but about one magnetic run in fifty ended in another state."}, "notes": ["The hull is built from a list of measured and predicted phases of these elements, in the same method. Most of those were relaxed by a learned potential and then loosely by DFT, which in a few left the potential's cell as it was.", "The energies of the metals with a U, and of O₂, F₂ and Cl₂, each have a shift that is fitted to measured formation enthalpies.", "A label such as P1 counts that element's sites, in the structure's order.", "The formation energy is relative to Fe's fitted energy, black P (measured enthalpies usually start from red P or else from white P, which lies higher) and O₂'s fitted energy.", "In our tests on oxides, the gap in r²SCAN with a U missed measured ones by 0.5 eV on average, and was about as often too wide as too narrow.", "r²SCAN+U+rVV10 can choose the wrong magnetic order, or give one to a crystal that really has none."], "structure": {"cell": {"a": 5.062, "b": 13.595, "c": 8.843, "beta": 105.73}, "sites": [["Fe", "2a", 0, 0, 0], ["P", "2e", 0.453, 0.25, 0.5104], ["P", "4f", 0.418, 0.0741, 0.3241], ["P", "4f", 0.4747, 0.6408, 0.97], ["O", "2e", 0.4149, 0.25, 0.6729], ["O", "2e", 0.4184, 0.25, -0.0033], ["O", "2e", 0.7574, 0.25, 0.5315], ["O", "4f", 0.1808, 0.018, 0.2273], ["O", "4f", 0.2018, 0.6284, 1.0006], ["O", "4f", 0.2972, 0.075, 0.9454], ["O", "4f", 0.2982, 0.1613, 0.407], ["O", "4f", 0.3488, 0.5213, 0.5602], ["O", "4f", 0.429, 0.6332, 0.7833]], "relaxed_in": "r²SCAN+U+rVV10 (U = 2.5 eV on Fe)", "before_relaxation": {"source": "a calculated one from the Alexandria database", "space_group": "P2_1/m", "cell": {"a": 5.221, "b": 13.803, "c": 9.181, "beta": 106.49}, "sites": [["Fe", "2a", 0, 0, 0], ["P", "2e", 0.4406, 0.25, 0.5015], ["P", "4f", 0.4151, 0.0745, 0.3183], ["P", "4f", 0.4777, 0.6399, 0.9663], ["O", "2e", 0.3815, 0.25, 0.6535], ["O", "2e", 0.4308, 0.25, 0.0021], ["O", "2e", 0.7416, 0.25, 0.5348], ["O", "4f", 0.1818, 0.019, 0.2226], ["O", "4f", 0.2146, 0.6236, 0.9977], ["O", "4f", 0.2875, 0.0788, 0.9514], ["O", "4f", 0.296, 0.1621, 0.3957], ["O", "4f", 0.3609, 0.5218, 0.5649], ["O", "4f", 0.4293, 0.6319, 0.7839]]}}, "values": {"formation_energy_eV_per_atom": -2.017, "energy_above_hull_meV_per_atom": 126, "band_gap_eV": 1.13, "gap_is_direct": false, "least_direct_gap_eV": 1.23, "density_g_per_cm3": 2.56, "volume_Å3_per_atom": 13.95, "magnetic_order": "ferromagnetic", "kind_of_order_is_decided_in_this_method": true, "net_moment_μB_per_formula_unit": 7.0, "dimensions_of_bonding": 2, "is_polar": false, "nearest_neighbours_Å": {"P–O": 1.48, "Fe–O": 1.98}, "neighbours": {"Fe": "6 O (4 at 1.98 and 2 at 2.02 Å) [FeO₆ octahedron]", "P1, P2 and P3": "4 O at 1.48 to 1.61 Å", "O1, O3 and O8": "1 P at 1.50 to 1.52 Å", "O2, O7 and O9": "2 P at 1.58 to 1.61 Å (130 to 140° apart)", "O4, O5 and O6": "1 P at 1.48 to 1.49 Å and 1 Fe at 1.98 to 2.02 Å (P–O–Fe 126 to 137°)"}, "lowest_mixture_of_other_formulas": [{"formula": "FeP3O9", "space_group": "Cc", "share_of_atoms": 0.619, "formation_energy_eV_per_atom": -2.276, "structure_is_from": "the Materials Project"}, {"formula": "P2O5", "space_group": "Pnma", "share_of_atoms": 0.333, "formation_energy_eV_per_atom": -2.201, "structure_is_from": "the Materials Project"}, {"formula": "O2", "share_of_atoms": 0.048}], "energy_above_that_mixture_meV_per_atom": 126}, "notes_on_the_results": {"notes": ["DFT reaches this structure both by itself and after a learned potential has taken the relaxation's first steps. No distortion of lower symmetry was looked for, except any that an order of spins or orbitals brings, so the crystal may be unstable against one.", "Through its 6 O, Fe shares corners with 6 P. Through its 4 O, P1 shares corners with 2 P (P–O–P 130°). Through its 4 O, P2 shares corners with 1 Fe and 2 P (P–O–P 130 to 133°). Through its 4 O, P3 shares corners with 2 Fe and 2 P (P–O–P 133 to 140°).", "The strongest bonds, judged by their lengths, form layers, and the shortest contact between those is O–O at 2.17 Å.", "No other structure of this formula was found to lie lower.", "Occupations of the d shells' natural orbitals, out of 1 for each spin, with U = 2.5 eV on Fe: Fe, majority 1.00 × 2, 0.99 × 3 and minority 0.22, 0.21, 0.09, 0.08, 0.07.", "The band gap runs from the top of the valence bands at the zone-boundary point k = (0.5, 0, 0) in the majority spin to the bottom of the conduction bands at the zone-boundary point k = (0, 0, 0.5) in the other. The least direct gap within one spin lies at a point near k = (0.26, 0, −0.38). Here k is in the reciprocal axes of the conventional cell."]}, "run_times": {"relaxation_and_ground_state": ["The learned potential PET-OMat, first guess at the structure, which DFT may not use (42 atoms): 32 s on 4 vCPUs (AMD EPYC).", "r²SCAN+U+rVV10 single point, 20 runs: from 9 s (42 atoms, 16 k-points, light settings) to 32 s (84 atoms, 12 k-points, spin-polarised, light settings) on 16 vCPUs (AMD EPYC), summing to 7.0 min.", "r²SCAN+U+rVV10 relaxation, 6 runs (spin-polarised): from 28 s (42 atoms, 12 k-points, 6 steps) to 2.7 min (84 atoms, 40 k-points, 7 steps) on 16 vCPUs (AMD EPYC), summing to 7.4 min.", "r²SCAN+U+rVV10 single point with band energies, 2 runs (42 atoms, 80 k-points, spin-polarised): 59 s (bands at 47 k-points) and 89 s (bands at 56 k-points) on 16 vCPUs (AMD EPYC).", "Together these used 4.5 vCPU-hours."]}}